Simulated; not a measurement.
{"material": "amorphous Sn₅₃Al₄₀In₇ oxide", "family": "amorphous oxide semiconductors", "design": {"base": "Sn", "second": "In", "second_percent": 7, "third": "Al", "third_percent": 40, "fourth": null, "fourth_percent": 0}, "nominal_atomic_percent": {"Al": 14.47, "In": 2.53, "O": 63.83, "Sn": 19.17}, "method": "One cell of this glass, which learned potentials quenched from the melt and DFT then relaxed. One cell's values scatter about the glass's. Springs kept the hot anions from pairing. So fast a quench leaves more disorder than a real glass has, and the composition may really crystallise or unmix. VASP then calculated the cells in r²SCAN+rVV10 at one k-point, without spin. A cell counts as relaxed if no force is over 0.15 eV/Å. A learned potential proposes how the ions follow a strain or a field, and directions in which it slides are pinned. That can leave one cell's modulus a fifth too high. The moduli are Voigt's averages, an upper bound. Neighbours are counted within 1.32 times the cation's usual distance to its three nearest anions, and their means are over the cations. The mean bond length averages each kind of bond's median. The formation energy is from the elements' crystals and molecules, whose runs had their own cutoff and k-meshes, with no correction. The electrons' responses are plain r²SCAN's. The spectrum is of independent electrons on a finer mesh, with the empty bands raised by HSE06's shift. Tauc's line is fitted where α is 30,000 to 200,000 per cm, and no gap is given where it ends well below the cells' lowest transitions. The index is at 633 nm, from ε∞ in a finite field, with that spectrum's dispersion.", "check_against_measurements": {"summary": "Against measurements on dense films and bulk glasses of oxides and oxynitrides, this method's mean error, and its root-mean-square error in a change, were: density 1% low and 5% (45 cases); Young's modulus 18% low and 21% (29 cases); index 1% high and 3% (34 cases); dielectric constant κ 3% low and 37% (76 cases); Tauc gap 13% low and 23% (31 cases, and 1 with no value). Over amorphous materials of all sorts, they were 1% high and 2% for 50 bond lengths, and 1% high and 13% for 53 coordination numbers. No formation energy or thermal conductivity was compared.", "properties": {"density": {"bar": "met", "least_change_taken_as_resolved": "12%"}, "Young's modulus": {"bar": "missed, with an error in a change of 21% (23% among films), against a bar of 11% and 64% for predicting no change", "least_change_taken_as_resolved": "26%"}, "refractive index": {"bar": "missed, with an error in a change of 4.1% among films, against a bar of 3.5% and 19% for predicting no change", "least_change_taken_as_resolved": "7%"}, "dielectric constant κ": {"bar": "missed, with an error in a change of 37% (45% among films), against a bar of 15% and 90% for predicting no change", "least_change_taken_as_resolved": "57%"}, "mean bond length": {"bar": "missed, with an error in a change of 2.7% among films, against a bar of 2% and 22% for predicting no change", "least_change_taken_as_resolved": "4%"}, "mean coordination number": {"bar": "missed, with an error in a change of 13% (15% among films), against a bar of 10% and 69% for predicting no change", "least_change_taken_as_resolved": "17%"}}}, "atoms_in_the_cell": {"Al": 14, "In": 2, "O": 62, "Sn": 19}, "density_g_per_cm3": 5.633, "youngs_modulus_gpa": 155.095, "mean_coordination": 5.486, "mean_bond_length_angstrom": 1.995, "formation_energy_ev_per_atom": -2.271, "static_dielectric_constant": 12.836, "refractive_index": 1.947, "bulk_modulus_gpa": 132.185, "shear_modulus_gpa": 59.448, "electronic_dielectric_constant": 3.658, "hse06_gap_between_levels_at_gamma_ev": 2.739, "failures": [], "structure_from_the_learned_potential": {"cubic_cell_side_angstrom": 10.446, "positions_angstrom": {"Al": [[3.613, 3.565, 6.21], [0.81, 3.181, 6.557], [1.572, 1.489, 4.767], [9.394, 2.754, 9.296], [9.962, 5.084, 0.683], [9.974, 0.465, 7.157], [3.006, 8.861, 3.487], [10.03, 9.056, 0.445], [5.07, 0.53, 9.518], [4.52, 0.695, 4.593], [2.885, 0.897, 1.846], [5.852, 3.631, 4.041], [5.292, 6.22, 9.828], [5.531, 7.099, 3.945]], "In": [[9.076, 4.283, 4.107], [6.503, 2.926, 8.473]], "O": [[1.678, 6.11, 9.534], [8.39, 1.224, 6.981], [0.344, 1.529, 5.979], [5.868, 3.039, 2.342], [1.763, 6.074, 4.195], [1.956, 3.229, 5.108], [1.829, 8.254, 2.337], [10.217, 3.329, 0.352], [7.248, 9.035, 7.08], [1.354, 10.211, 7.722], [0.449, 3.836, 8.262], [10.343, 1.359, 8.76], [2.779, 7.977, 7.62], [9.389, 5.867, 9.684], [4.438, 8.059, 2.935], [1.503, 0.87, 0.661], [8.171, 6.624, 7.175], [3.054, 0.981, 5.561], [9.9, 8.892, 4.065], [6.141, 9.568, 9.796], [1.322, 0.972, 3.138], [2.501, 2.67, 7.493], [3.561, 0.203, 8.665], [0.549, 6.684, 7.041], [0.717, 6.008, 1.607], [3.234, 2.622, 2.223], [0.478, 3.617, 2.996], [5.853, 6.728, 8.219], [5.849, 1.793, 4.815], [9.521, 0.067, 1.393], [5.875, 5.531, 3.162], [6.835, 7.947, 2.582], [7.975, 1.993, 10.073], [2.651, 2.938, 10.087], [2.746, 5.015, 6.87], [4.231, 7.46, 0.253], [5.774, 1.118, 7.893], [3.678, 0.032, 3.222], [4.985, 9.851, 5.75], [9.238, 8.763, 9.328], [5.433, 2.19, 10.283], [6.738, 0.007, 1.962], [3.241, 5.208, 1.732], [6.813, 7.22, 5.141], [6.08, 4.913, 0.424], [7.142, 4.299, 5.092], [7.649, 9.81, 4.668], [4.179, 4.874, 9.506], [8.636, 2.236, 2.733], [9.277, 6.431, 4.38], [8.311, 3.809, 8.304], [9.893, 9.125, 6.787], [4.484, 6.572, 5.391], [8.727, 5.024, 1.991], [1.176, 8.56, 10.232], [4.172, 3.925, 4.531], [2.452, 8.678, 5.135], [4.166, 0.072, 0.751], [9.333, 7.979, 1.669], [5.267, 4.002, 7.046], [6.764, 7.272, 0.103], [9.968, 4.249, 5.995]], "Sn": [[4.374, 3.688, 0.828], [5.418, 8.934, 1.212], [9.564, 5.323, 7.737], [7.13, 6.071, 1.712], [2.4, 4.261, 3.341], [3.228, 9.791, 6.83], [2.38, 4.442, 8.791], [8.573, 8.111, 5.623], [0.714, 8.26, 8.266], [7.148, 1.899, 1.382], [1.908, 1.276, 9.142], [8.357, 9.489, 2.815], [2.333, 6.957, 0.753], [2.517, 6.766, 5.972], [0.028, 1.911, 1.854], [7.362, 8.153, 8.805], [6.79, 0.394, 6.263], [6.19, 5.769, 6.418], [0.202, 7.211, 3.17]]}}, "structure_relaxed_by_dft": {"cubic_cell_side_angstrom": 10.435, "positions_angstrom": {"Al": [[3.604, 3.549, 6.201], [0.811, 3.175, 6.548], [1.568, 1.472, 4.764], [9.381, 2.744, 9.271], [9.949, 5.075, 0.682], [9.973, 0.449, 7.159], [2.998, 8.858, 3.489], [10.025, 9.056, 0.45], [5.072, 0.529, 9.507], [4.524, 0.694, 4.597], [2.882, 0.893, 1.847], [5.845, 3.625, 4.041], [5.287, 6.214, 9.808], [5.526, 7.096, 3.931]], "In": [[9.065, 4.283, 4.101], [6.469, 2.956, 8.482]], "O": [[1.69, 6.129, 9.504], [8.394, 1.217, 6.992], [0.35, 1.516, 5.984], [5.865, 3.041, 2.342], [1.76, 6.07, 4.185], [1.949, 3.212, 5.096], [1.828, 8.252, 2.338], [10.196, 3.323, 0.343], [7.235, 9.033, 7.08], [1.354, 10.184, 7.721], [0.443, 3.827, 8.255], [10.34, 1.35, 8.755], [2.794, 7.96, 7.615], [9.39, 5.866, 9.669], [4.429, 8.057, 2.931], [1.505, 0.872, 0.662], [8.162, 6.627, 7.177], [3.057, 0.981, 5.562], [9.899, 8.887, 4.065], [6.139, 9.556, 9.788], [1.322, 0.964, 3.133], [2.502, 2.666, 7.489], [3.564, 0.203, 8.658], [0.551, 6.672, 7.024], [0.714, 6.002, 1.599], [3.231, 2.621, 2.218], [0.482, 3.62, 2.973], [5.837, 6.722, 8.198], [5.849, 1.795, 4.813], [9.513, 0.069, 1.403], [5.864, 5.522, 3.154], [6.827, 7.937, 2.573], [7.96, 1.997, 10.062], [2.645, 2.945, 10.082], [2.72, 4.998, 6.848], [4.231, 7.45, 0.255], [5.772, 1.13, 7.891], [3.68, 0.036, 3.225], [4.984, 9.836, 5.752], [9.234, 8.757, 9.326], [5.415, 2.185, 10.275], [6.734, 0.01, 1.96], [3.238, 5.21, 1.726], [6.805, 7.217, 5.13], [6.074, 4.896, 0.413], [7.127, 4.306, 5.092], [7.646, 9.82, 4.669], [4.176, 4.867, 9.49], [8.632, 2.236, 2.742], [9.265, 6.425, 4.368], [8.293, 3.81, 8.29], [9.889, 9.103, 6.784], [4.472, 6.564, 5.379], [8.711, 5.005, 1.984], [1.184, 8.56, 10.232], [4.162, 3.918, 4.524], [2.439, 8.672, 5.134], [4.159, 0.071, 0.752], [9.323, 7.972, 1.669], [5.245, 3.998, 7.031], [6.76, 7.246, 0.086], [9.964, 4.244, 5.978]], "Sn": [[4.366, 3.684, 0.828], [5.408, 8.929, 1.212], [9.549, 5.316, 7.721], [7.119, 6.059, 1.703], [2.399, 4.254, 3.336], [3.228, 9.778, 6.833], [2.376, 4.444, 8.778], [8.561, 8.108, 5.622], [0.726, 8.232, 8.272], [7.145, 1.899, 1.387], [1.912, 1.273, 9.136], [8.348, 9.478, 2.82], [2.33, 6.955, 0.753], [2.508, 6.756, 5.964], [0.032, 1.913, 1.849], [7.365, 8.143, 8.797], [6.789, 0.405, 6.271], [6.174, 5.768, 6.404], [0.205, 7.207, 3.167]]}}, "run_times": ["melt and quench on the learned potential PET-MAD-S 1.6 (with VASP's single points, to correct its pressure), 6 runs (97 to 102 atoms): 3,326 to 4,670 s each on 16 vCPUs (AMD EPYC, Intel Xeon).", "r²SCAN+rVV10 relaxation in VASP, 6 runs (97 to 102 atoms): 335 to 1,698 s each on 16 vCPUs (AMD EPYC, Intel Xeon).", "r²SCAN response to a field in VASP, 4 runs (97 to 102 atoms): 1,669 to 3,723 s each on 16 vCPUs (AMD EPYC).", "r²SCAN+rVV10 force constants in VASP, 4 runs (97 to 102 atoms): 566 to 766 s each on 16 vCPUs (AMD EPYC).", "r²SCAN+rVV10 elastic constants in VASP, 6 runs (97 to 102 atoms): 973 to 1,955 s each on 16 vCPUs (AMD EPYC).", "HSE06 levels in VASP, 4 runs (97 to 102 atoms): 214 to 518 s each on 16 vCPUs (AMD EPYC).", "r²SCAN optical spectrum in VASP, 4 runs (97 to 102 atoms): 1,202 to 2,481 s each on 16 vCPUs (AMD EPYC)."]}